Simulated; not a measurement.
{"series": "Guests in place of W at the (114)[1-10] symmetric tilt boundary of WSi2 (C11b)", "what_changes": "the guest", "about": "These values are gathered from the members' own records, and the series may have further members that aren't given here. A pair of members is compared in the methods that have both. The methods disagree on it if two put it in opposite orders, each by more than any stated margin, and it's otherwise too close to tell if one is within that margin. Signs are counted likewise. A percentage is null where the mean size is within the margin. Agreement between methods doesn't show that they're right.", "quantities": [{"quantity": "segregation energy, in eV: the guest's lowest form at the boundary less its lowest in the bulk, so negative where it's bound", "methods_and_checks": [{"for": ["Mg in place of W", "Al in place of W", "Si in place of W", "P in place of W", "S in place of W", "Cl in place of W", "Ti in place of W", "Ni in place of W", "Cu in place of W", "Mo in place of W", "Ru in place of W", "Sn in place of W", "Ta in place of W"], "about": "r²SCAN relaxations, from a learned potential's search, with the other methods as single points on those structures, scaled to their own lattices. They're at 0 K, with one guest in a small periodic cell. A guest is kept to its named sort of site, in the bulk too, though it may prefer another. In our tests on 6 cases in conducting compounds, twice the area moved the lowest segregation energy by 0.03 eV on average (3% of the mean size, and at most 0.05 eV), and the change in the work of separation by 0.02 eV on average (2% of the mean size, and at most 0.03 eV). Harder searches on other potentials found a form over 0.05 eV lower, in the bulk or at the boundary, in 1 of 20 random cases, and on the faces in 1 of 20. The wider cells were of NiAl, RuAl and TiN, the searches were in those, ZrN and TaN, and neither had a silicide or an antisite. The perfect crystal's energy, from which a segregation energy counts, is corrected to a cell of 432 sites, by a method's own change there, or else by that of r²SCAN (or RPBE, for RPBE+D4). In MoSi2 and WSi2 a defect's energy can converge slowly with the cell's size. So a weak binding's sign may differ at a lower coverage. Too few measurements could be compared to pass or fail our segregation energies in conducting compounds. Against the only one, a loosely measured free energy in NiAl, r²SCAN bound the guest too strongly, by 438% of the measured size."}, {"for": ["Co in place of W"], "about": "r²SCAN relaxations, from a learned potential's search, with the other methods as single points on those structures, scaled to their own lattices. They're at 0 K, with one guest in a small periodic cell. A guest is kept to its named sort of site, in the bulk too, though it may prefer another. In our tests on 6 cases in conducting compounds, twice the area moved the lowest segregation energy by 0.03 eV on average (3% of the mean size, and at most 0.05 eV), and the change in the work of separation by 0.02 eV on average (2% of the mean size, and at most 0.03 eV). Harder searches on other potentials found a form over 0.05 eV lower, in the bulk or at the boundary, in 1 of 20 random cases, and on the faces in 1 of 20. The wider cells were of NiAl, RuAl and TiN, the searches were in those, ZrN and TaN, and neither had a silicide or an antisite. The perfect crystal's energy, from which a segregation energy counts, is corrected to a cell of 432 sites, by a method's own change there, or else by that of r²SCAN (or RPBE, for RPBE+D4). In MoSi2 and WSi2 a defect's energy can converge slowly with the cell's size. So a weak binding's sign may differ at a lower coverage. Too few measurements could be compared to pass or fail our segregation energies in conducting compounds. Against the only one, a loosely measured free energy in NiAl, r²SCAN bound the guest too strongly, by 438% of the measured size."}], "members": [{"member": "Mg in place of W", "r²SCAN": -1.41, "PBEsol": -1.3, "RPBE": -1.24}, {"member": "Al in place of W", "r²SCAN": -1.78, "PBEsol": -1.7, "RPBE": -1.62}, {"member": "Si in place of W", "r²SCAN": -2.83, "PBEsol": -2.55, "RPBE": -2.45}, {"member": "P in place of W", "r²SCAN": -2.47, "PBEsol": -2.24, "RPBE": -2.07}, {"member": "S in place of W", "r²SCAN": -2.23, "PBEsol": -2.07, "RPBE": -1.97}, {"member": "Cl in place of W", "r²SCAN": -2.32, "PBEsol": -2.0, "RPBE": -2.02}, {"member": "Ti in place of W", "r²SCAN": -0.71, "PBEsol": -0.58, "RPBE": -0.58}, {"member": "Co in place of W", "r²SCAN": -1.81, "PBEsol": -1.82, "RPBE": -1.68}, {"member": "Ni in place of W", "r²SCAN": -1.96, "PBEsol": -1.7, "RPBE": -1.59}, {"member": "Cu in place of W", "r²SCAN": -1.74, "PBEsol": -1.48, "RPBE": -1.39}, {"member": "Mo in place of W", "r²SCAN": -0.05, "PBEsol": -0.04, "RPBE": -0.04}, {"member": "Ru in place of W", "r²SCAN": -1.36, "PBEsol": -1.25, "RPBE": -1.21}, {"member": "Sn in place of W", "r²SCAN": -2.55, "PBEsol": -2.43, "RPBE": -2.32}, {"member": "Ta in place of W", "r²SCAN": -0.38, "PBEsol": -0.32, "RPBE": -0.31}], "agreement": {"margin": 0.05, "PBEsol against r²SCAN": {"on_each_member's_sign": {"agree": 13, "disagree": 0, "too_close_to_tell": 1}, "on_each_pair's_order": {"agree": 85, "disagree": 2, "too_close_to_tell": 4}, "mean_difference": 0.151, "mean_absolute_difference_as_percent_of_the_mean_size": 9.1, "mean_absolute_difference_in_changes_between_members_as_percent_of_their_mean_size": 12.7}, "RPBE against r²SCAN": {"on_each_member's_sign": {"agree": 13, "disagree": 0, "too_close_to_tell": 1}, "on_each_pair's_order": {"agree": 84, "disagree": 1, "too_close_to_tell": 6}, "mean_difference": 0.222, "mean_absolute_difference_as_percent_of_the_mean_size": 13.2, "mean_absolute_difference_in_changes_between_members_as_percent_of_their_mean_size": 15.2}}}, {"quantity": "change in the ideal work of separation, in eV for each guest, when the boundary is parted into two free faces, with the guest in its lowest form on or just under either face", "methods_and_checks": [{"for": ["Mg in place of W", "Al in place of W", "Si in place of W", "P in place of W", "S in place of W", "Cl in place of W", "Ti in place of W", "Ni in place of W", "Cu in place of W", "Mo in place of W", "Ru in place of W", "Sn in place of W", "Ta in place of W"], "about": "r²SCAN relaxations, from a learned potential's search, with the other methods as single points on those structures, scaled to their own lattices. They're at 0 K, with one guest in a small periodic cell. A guest is kept to its named sort of site, in the bulk too, though it may prefer another. In our tests on 6 cases in conducting compounds, twice the area moved the lowest segregation energy by 0.03 eV on average (3% of the mean size, and at most 0.05 eV), and the change in the work of separation by 0.02 eV on average (2% of the mean size, and at most 0.03 eV). Harder searches on other potentials found a form over 0.05 eV lower, in the bulk or at the boundary, in 1 of 20 random cases, and on the faces in 1 of 20. The wider cells were of NiAl, RuAl and TiN, the searches were in those, ZrN and TaN, and neither had a silicide or an antisite. Too few measurements could be compared to pass or fail our changes to cohesion in conducting compounds. r²SCAN had the right sign for 0 of 2 guests that mechanical tests find to strengthen NiAl's boundaries, or for 2 of 2 with the guest left where the cut finds it. No other compound was checked."}, {"for": ["Co in place of W"], "about": "r²SCAN relaxations, from a learned potential's search, with the other methods as single points on those structures, scaled to their own lattices. They're at 0 K, with one guest in a small periodic cell. A guest is kept to its named sort of site, in the bulk too, though it may prefer another. In our tests on 6 cases in conducting compounds, twice the area moved the lowest segregation energy by 0.03 eV on average (3% of the mean size, and at most 0.05 eV), and the change in the work of separation by 0.02 eV on average (2% of the mean size, and at most 0.03 eV). Harder searches on other potentials found a form over 0.05 eV lower, in the bulk or at the boundary, in 1 of 20 random cases, and on the faces in 1 of 20. The wider cells were of NiAl, RuAl and TiN, the searches were in those, ZrN and TaN, and neither had a silicide or an antisite. Too few measurements could be compared to pass or fail our changes to cohesion in conducting compounds. r²SCAN had the right sign for 0 of 2 guests that mechanical tests find to strengthen NiAl's boundaries, or for 2 of 2 with the guest left where the cut finds it. No other compound was checked."}], "members": [{"member": "Mg in place of W", "r²SCAN": -1.98, "PBEsol": -1.96, "RPBE": -1.79}, {"member": "Al in place of W", "r²SCAN": -1.77, "PBEsol": -1.69, "RPBE": -1.55}, {"member": "Si in place of W", "r²SCAN": -2.1, "PBEsol": -2.13, "RPBE": -1.95}, {"member": "P in place of W", "r²SCAN": -2.7, "PBEsol": -2.41, "RPBE": -2.45}, {"member": "S in place of W", "note": "A form on the faces that relaxed about 0.5 eV lower isn't counted, since in it the guest and another defect lie apart.", "r²SCAN": -4.09, "PBEsol": -3.7, "RPBE": -3.77}, {"member": "Cl in place of W", "r²SCAN": -5.03, "PBEsol": -4.69, "RPBE": -4.95}, {"member": "Ti in place of W", "r²SCAN": -0.3, "PBEsol": -0.26, "RPBE": -0.27}, {"member": "Co in place of W", "r²SCAN": -0.28, "PBEsol": -0.4, "RPBE": -0.29}, {"member": "Ni in place of W", "r²SCAN": -0.6, "PBEsol": -0.72, "RPBE": -0.61}, {"member": "Cu in place of W", "r²SCAN": -1.17, "PBEsol": -1.25, "RPBE": -1.16}, {"member": "Mo in place of W", "r²SCAN": -0.01, "PBEsol": -0.01, "RPBE": 0.0}, {"member": "Ru in place of W", "r²SCAN": -0.19, "PBEsol": -0.26, "RPBE": -0.21}, {"member": "Sn in place of W", "r²SCAN": -3.66, "PBEsol": -3.58, "RPBE": -3.46}, {"member": "Ta in place of W", "r²SCAN": -0.07, "PBEsol": -0.04, "RPBE": -0.06}], "agreement": {"margin": 0.05, "PBEsol against r²SCAN": {"on_each_member's_sign": {"agree": 12, "disagree": 0, "too_close_to_tell": 2}, "on_each_pair's_order": {"agree": 88, "disagree": 0, "too_close_to_tell": 3}, "mean_difference": 0.0607, "mean_absolute_difference_as_percent_of_the_mean_size": 7.1, "mean_absolute_difference_in_changes_between_members_as_percent_of_their_mean_size": 9.8}, "RPBE against r²SCAN": {"on_each_member's_sign": {"agree": 13, "disagree": 0, "too_close_to_tell": 1}, "on_each_pair's_order": {"agree": 90, "disagree": 0, "too_close_to_tell": 1}, "mean_difference": 0.102, "mean_absolute_difference_as_percent_of_the_mean_size": 6.3, "mean_absolute_difference_in_changes_between_members_as_percent_of_their_mean_size": 7.0}}}]}